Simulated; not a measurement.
{"formula": "VIrZn2", "space_group": "F-43m", "property": "relaxed structure and formation energy", "method": {"name": "r²SCAN", "program": "dft", "known_error": "On alloys and other crystals with few anions or none in our tests, it missed measured formation enthalpies by 0.05 eV per atom and volumes by 1.5% on average. Its competing phases and elements may have used any of our builds. Put on one zero, their energies agreed within 0.13 meV per atom in nine of ten, but about one magnetic run in fifty ended in another state."}, "notes": ["A learned potential took the relaxation's first steps, and DFT finished it. No distortion of lower symmetry was looked for, except any that an order of spins or orbitals brings, so the crystal may be unstable against one.", "The values with spin–orbit coupling rest on a further run, with no atom moved. All the others leave it out.", "The hull is built from a list of measured and predicted phases of these elements, in the same method. Most of those were relaxed by a learned potential and then loosely by DFT, which in a few left the potential's cell as it was.", "In our tests the cohesive energies of 22 transition metals missed by 0.4 eV per atom on average, and a compound carries its elements' errors in proportion.", "A label such as Zn1 counts that element's sites, in the structure's order.", "The formation energy is relative to bcc V, fcc Ir and hcp Zn.", "Our list of phases has no other structure of this formula, so none was compared.", "In an intermetallic compound, boride, carbide or silicide of a transition metal, the gap in r²SCAN can be too wide as well as too narrow."], "caution": "Some of these results are doubtful; see the notes after them.", "structure": {"cell": {"a": 6}, "sites": [["V", "4a", 0, 0, 0], ["Ir", "4c", 0.25, 0.25, 0.25], ["Zn", "4b", 0.5, 0.5, 0.5], ["Zn", "4d", 0.75, 0.75, 0.75]], "relaxed_in": "r²SCAN", "before_relaxation": {"source": "a calculated one from the Open Quantum Materials Database", "space_group": "F-43m", "cell": {"a": 6.044}, "sites": [["V", "4a", 0, 0, 0], ["Ir", "4c", 0.25, 0.25, 0.25], ["Zn", "4b", 0.5, 0.5, 0.5], ["Zn", "4d", 0.75, 0.75, 0.75]]}}, "values": {"formation_energy_eV_per_atom": -0.299, "energy_above_hull_meV_per_atom": 74, "cohesive_energy_eV_per_atom": 3.98, "band_gap_eV": 0.33, "gap_is_direct": false, "least_direct_gap_eV": 0.91, "density_g_per_cm3": 11.5, "volume_Å3_per_atom": 13.5, "magnetic_order": "none", "formation_energy_with_spin_orbit_eV_per_atom": -0.294, "band_gap_with_spin_orbit_eV": 0.28, "least_direct_gap_with_spin_orbit_eV": 0.84, "dimensions_of_bonding": 3, "is_polar": false, "nearest_neighbours_Å": {"Ir–Zn": 2.6, "V–Zn": 2.6}, "neighbours": {"V": "10 Zn (4 at 2.60 and 6 at 3.00 Å) and 4 Ir at 2.60 Å", "Ir": "10 Zn (4 at 2.60 and 6 at 3.00 Å) and 4 V at 2.60 Å", "Zn1": "4 Ir at 2.60 Å, 4 Zn at 2.60 Å and 6 V at 3.00 Å", "Zn2": "4 V at 2.60 Å, 4 Zn at 2.60 Å and 6 Ir at 3.00 Å"}, "lowest_mixture_of_other_formulas": [{"formula": "Ir2Zn11", "space_group": "I-43m", "share_of_atoms": 0.591, "formation_energy_eV_per_atom": -0.225, "structure_is_from": "the Materials Project"}, {"formula": "VIr", "space_group": "Cmmm", "share_of_atoms": 0.227, "formation_energy_eV_per_atom": -0.605, "structure_is_from": "the Materials Project"}, {"formula": "V3Ir", "space_group": "Pm-3n", "share_of_atoms": 0.182, "formation_energy_eV_per_atom": -0.563, "structure_is_from": "the Materials Project"}], "energy_above_that_mixture_meV_per_atom": 74}, "notes_on_the_results": {"notes": ["With a gap as narrow as this crystal's, r²SCAN can put the wrong valley lowest, as it does in Ge.", "No moments survive from a start with parallel spins.", "The band gap is indirect, from L to X. The least direct gap lies at a point near k = (0.57, 0.57, 0.28). Here k is in the reciprocal axes of the conventional cell."]}, "run_times": {"relaxation_and_ground_state": ["The learned potential PET-OMat, first guess at the structure, which DFT may not use (4 atoms): 12 s on 4 vCPUs (AMD EPYC).", "r²SCAN single point, 4 runs (4 atoms): from 3 s (6×6×6 k-mesh) to 8 s (6×6×6 k-mesh, spin-polarised) on 4 vCPUs, summing to 25 s.", "r²SCAN relaxation (4 atoms, 7×7×7 k-mesh, 4 steps): 7 s on 4 vCPUs (Intel Xeon).", "r²SCAN single point with band energies, 3 runs (4 atoms, 432 k-points): from 4 s (bands at 29 k-points) to 10 s (bands at 98 k-points) on 4 vCPUs, summing to 22 s.", "r²SCAN+SOC single point with band energies (4 atoms, 6×6×6 k-mesh, bands at 10 k-points): 15 s on 4 vCPUs (Intel Xeon).", "Together these used 5.4 vCPU-minutes."]}}